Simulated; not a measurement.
{"formula": "Eu2Os3B5", "space_group": "C2", "property": "surface energy and work function", "of": {"face": "(2 0 -1)", "terminations": ["B, with Eu at 0.35 Å beneath it as cut", "Eu, with Os at 1.57 Å beneath it as cut"]}, "method": {"name": "r²SCAN on a slab", "program": "dft", "known_error": "In our r²SCAN tests on four faces of Fe and Ni, work functions were 0.25 to 1.0 eV too low, and Fe's mean surface energy matched measurement; other magnets' are untested."}, "notes": ["The slab was started in the crystal's magnetic order, and no other was tried at the face.", "The surface stress is rough: in our test on one face of a metal, it went from 0.8 to 1.9 N/m with the mesh and the thickness.", "The moments are sizes, for each element's outermost atoms, however deep those lie. Each is within a sphere whose radius is about 0.4 of its atom's shortest bond, so a change in that bond at the face changes the value by that alone.", "The cut breaks 22.3 Eu–B (2.71 to 3.00 Å), 22.3 Eu–Os (3.29 to 3.37 Å), 11.2 Eu–Eu (3.64 to 3.72 Å) and 3.7 Os–B (1.97 Å) bonds per nm², for the two new faces together.", "The slab's two sides differ, so its energy and stress are their means, and any pair of numbers is in the order of the terminations.", "The slab is bare and stoichiometric. A learned potential (PET-OMat) chose its cut and starting positions, from which r²SCAN relaxed it, with its middle held. A reconstruction may have been missed, and no other thickness was tried.", "The values leave out spin–orbit coupling.", "The remaining notes are on the crystal's structure and ground state.", "r²SCAN puts Eu's filled 4f levels too high, which narrows the gap of a compound of divalent Eu or closes it, and its volume can be 5% too small. It also binds trivalent Eu too weakly, by about 0.6 eV for each Eu atom beyond its usual error, in our test against measurement.", "r²SCAN can choose the wrong magnetic order in a metal."], "values": {"mean_surface_energy_J_per_m2": 1.83, "work_function_eV": [2.95, 1.83], "mean_tensile_surface_stress_averaged_over_directions_N_per_m": 0.7, "outer_atoms_move_out_from_slab_middle_A": [{"B": -0.16}, {"Eu": -0.12}], "moment_within_spheres_of_topmost_atoms_μB": [{"Eu": 6.74}, {"Eu": 6.85}], "their_moment_within_spheres_in_the_crystal_μB": [{"Eu": 6.61}, {"Eu": 6.61}]}, "structure": {"cell": {"a": 10.685, "b": 4.059, "c": 8.054, "beta": 125.23}, "sites": [["Eu", "4c", 0.165, 0, 0.7648], ["Os", "2a", 0, 0.2157, 0], ["Os", "4c", 0.1326, 0.4848, 0.4042], ["B", "2b", 0, 0.4946, 0.5], ["B", "4c", 0.0259, 0.7223, 0.12], ["B", "4c", 0.1456, 0.0011, 0.3129]], "relaxed_in": "r²SCAN", "starting_structure": "a measured one from the Crystallography Open Database", "slab": {"atoms": 40, "thickness_A": 10.6, "surface_cell": {"a": 4.06, "b": 13.23, "gamma": 90.0}}}, "ground_state": {"method": "r²SCAN", "program": "dft", "energy_above_hull_meV_per_atom": 0, "magnetic_order": "antiferromagnetic"}, "notes_on_the_results": {"notes": ["Another cut of this face gives 1.85 J/m².", "The remaining notes are on the crystal's structure and ground state.", "Spin–orbit coupling takes the ground state's density of states at the Fermi level from 0.57 to 0.70 per eV per atom."]}, "run_times": {"this_property": ["The learned potential PET-OMat, first guess at the structure, which DFT may not use (20 atoms): 10 s on 4 vCPUs (AMD EPYC).", "The learned potential PET-OMat, screening and relaxations of candidate slabs, 4 runs: from 48 s (at most 96 atoms, 1 face) to 4.0 min (at most 96 atoms, 12 faces) on 16 vCPUs, summing to 8.5 min.", "r²SCAN relaxation in a fixed cell, 5 runs (spin-polarised, cell with vacuum): from 72 s (20 atoms, 63 k-points, 7 steps) to 12 min (80 atoms, 15 k-points, 9 steps) on 16 vCPUs, summing to 22 min.", "r²SCAN single point, 10 runs (spin-polarised): from 1.9 min (40 atoms, 70 k-points, cell with vacuum) to 9.4 min (80 atoms, 35 k-points, cell with vacuum) on 16 vCPUs, summing to 41 min.", "Together these used 19 vCPU-hours.", "These runs were for 5 cuts of its faces together."]}}